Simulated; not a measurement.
{"formula": "Dy2Cu(SO4)2(TeO3)2", "space_group": "P-1", "property": "dielectric response", "method": {"name": "r²SCAN finite displacements for the vibrations and the Born charges, by forces and Berry phases, and HSE06 perturbation theory for the electronic permittivity, at 0 K, in its magnetic order", "program": "our DFT code", "known_error": "In our tests of this method on magnetic insulators in which HSE06 gave a value, most of them with a U, the electronic permittivity was typically 5% from the measured one (12 crystals, whose mean errors reached 10%), and the static one typically 7% (15, many measured at room temperature, whose mean errors reached 21%), but no tested crystal had 4f in the core."}, "notes": ["Perturbation theory here doesn't take r²SCAN with spin, so the electronic permittivity is HSE06's, on the same structure.", "The indices and the reflectance, at normal incidence, hold well below the gap and above the vibrations, and the polarisability is by Clausius and Mossotti's relation. A single permittivity is a mean over directions, and the single index and the reflectance follow from the mean electronic permittivity. The principal indices are listed lowest first, and the birefringence is their spread.", "Tensors have x along a and y in the plane of a and b, and a Born tensor is that of the atom at its site's listed position, with a row for each direction of the field. An element's sites are numbered in the structure's order.", "The listed frequencies are harmonic, at Γ and transverse, with each degenerate set given once. Stability away from Γ wasn't calculated.", "The values leave out spin–orbit coupling.", "The remaining notes are on the crystal's structure and ground state.", "Dy is calculated as trivalent, with its 4f electrons held in the core, so their moment and levels are left out. Its PAW file is pslibrary's, regenerated with an added f projector that was set by agreement with VASP.", "The ground state's values with spin–orbit coupling are our DFT code's without it, plus the changes that VASP finds in r²SCAN, since our DFT code can't add it with our PAW files that hold 4f electrons in the core.", "r²SCAN can choose the wrong magnetic order, or give one to a crystal that really has none."], "caution": "The crystal's structure or ground state is in some doubt; see the notes after the results.", "structure": {"cell": {"a": 5.159, "b": 7.832, "c": 8.118, "alpha": 62.38, "beta": 74.08, "gamma": 85.28}, "sites": [["Dy", "2i", 0.066, 0.2501, 0.5209], ["Cu", "1a", 0, 0, 0], ["Te", "2i", 0.4926, 0.7273, 0.1531], ["S", "2i", 0.257, 0.7459, 0.7504], ["O", "2i", 0.1413, 0.743, 0.9371], ["O", "2i", 0.1485, 0.5837, 0.7385], ["O", "2i", 0.1763, 0.921, 0.5934], ["O", "2i", 0.2524, 0.9275, 0.1569], ["O", "2i", 0.2536, 0.5591, 0.3888], ["O", "2i", 0.2708, 0.1866, 0.7562], ["O", "2i", 0.4469, 0.2599, 0.287]], "relaxed_in": "r²SCAN", "starting_structure": "a measured one from the Crystallography Open Database"}, "values": {"static_permittivity": 9.17, "electronic_permittivity": 3.31, "ionic_permittivity": 5.86, "refractive_index": 1.82, "principal_refractive_indices": [1.75, 1.841, 1.866], "birefringence": 0.116, "reflectance_below_the_gap": 0.084, "electronic_polarisability_Å3_per_formula_unit": 29.0, "static_permittivity_tensor": [[10.0, 0.29, 0.16], [0.29, 8.8, -0.87], [0.16, -0.87, 8.66]], "electronic_permittivity_tensor": [[3.48, 0.01, 0.02], [0.01, 3.19, -0.16], [0.02, -0.16, 3.26]], "born_charges_e": [{"site": "Dy", "mean": 4.16, "tensor": [[4.27, -0.15, 0.14], [0.15, 3.86, 0.2], [-0.01, 0.01, 4.36]]}, {"site": "Cu", "mean": 1.98, "tensor": [[2.38, 0.01, -0.21], [-0.18, 1.71, -0.44], [-0.06, 0.02, 1.86]]}, {"site": "Te", "mean": 3.77, "tensor": [[4.47, 0.03, -0.07], [0.14, 3.53, -0.7], [0.09, -0.95, 3.31]]}, {"site": "S", "mean": 3.81, "tensor": [[3.58, -0.05, 0.45], [-0.24, 3.97, 0.63], [-0.11, 0.47, 3.88]]}, {"site": "O1", "mean": -1.68, "tensor": [[-1.29, 0, -0.21], [0.08, -1.57, -0.93], [-0.03, -0.85, -2.16]]}, {"site": "O2", "mean": -1.72, "tensor": [[-1.63, -0.18, -0.51], [-0.28, -2.25, -0.11], [-0.44, -0.03, -1.29]]}, {"site": "O3", "mean": -1.76, "tensor": [[-1.44, 0.23, -0.71], [0.29, -2.12, 0.43], [-0.6, 0.38, -1.71]]}, {"site": "O4", "mean": -1.86, "tensor": [[-2.14, 0.74, 0.27], [0.45, -1.74, 0.23], [-0.15, 0.73, -1.71]]}, {"site": "O5", "mean": -2.02, "tensor": [[-1.69, 0.08, 0.91], [-0.4, -1.97, 0.89], [1.0, 0.5, -2.38]]}, {"site": "O6", "mean": -1.98, "tensor": [[-2.8, -1.08, -0.76], [-0.59, -1.33, -0.09], [-0.34, -0.04, -1.81]]}, {"site": "O7", "mean": -1.71, "tensor": [[-2.5, 0.38, 0.6], [0.49, -1.23, -0.33], [0.61, -0.25, -1.4]]}], "infrared_active_frequencies_cm-1": [94, 100, 125, 138, 160, 165, 178, 184, 190, 208, 211, 229, 253, 285, 316, 396, 398, 440, 492, 496, 577, 598, 611, 658, 689, 749, 990, 1051, 1123, 1188], "permittivity_that_each_adds": [0.16, 0.11, 0.51, 0.41, 0.6, 0.58, 0.22, 0.27, 0.13, 0.35, 0.32, 0.16, 0.13, 0.29, 0.28, 0.06, 0.02, 0.15, 0.06, 0.11, 0.02, 0.09, 0.23, 0.11, 0.13, 0.05, 0.02, 0.07, 0.09, 0.1], "other_optical_frequencies_cm-1": [75, 92, 105, 116, 132, 136, 151, 168, 173, 190, 198, 213, 229, 270, 329, 370, 429, 433, 460, 496, 592, 598, 623, 660, 700, 765, 1007, 1080, 1116, 1179], "highest_polar_longitudinal_frequency_cm-1": 1252}, "ground_state": {"method": "r²SCAN", "program": "our DFT code", "energy_above_hull_meV_per_atom": 0, "magnetic_order_without_4f_moments": "antiferromagnetic"}, "notes_on_the_results": {"notes": ["Of the 5.86 that the ions add to the mean permittivity, 0.60 comes from the vibration at 160 cm⁻¹ (kinetic energy 56% O, 18% Dy and 15% Cu), 0.58 from that at 165 cm⁻¹ (30% O, 23% Cu, 20% Te and 20% Dy) and 0.51 from that at 125 cm⁻¹ (33% O, 29% Dy, 14% Cu, 13% Te and 11% S). The lowest vibration that adds 0.1 or more is at 94 cm⁻¹ (26% Dy, 25% O, 24% Te and 19% Cu), and adds 0.16. The polar vibrations' mean frequency, weighted by what each adds and taken over inverse squares, is 182 cm⁻¹.", "The lowest optical vibration's kinetic energy is 48% O, 34% Dy and 12% Te, and the highest one's 55% O and 44% S.", "The structure's symmetry forbids piezoelectricity.", "For comparison, the crystal was relaxed again and calculated wholly in PBEsol, with a U of 7 eV on Cu. Its volume there is 1.7% smaller. Its gap on the k-mesh is then 2.24 eV. That gives a mean electronic permittivity of 3.85 and a static one of 10.8, with the lowest vibration at 79 cm⁻¹. That relaxation, and any run in PBEsol with phonons or Berry phases, count in this record's times, but not in its values.", "The remaining notes are on the crystal's structure and ground state.", "Without a U, the gap in r²SCAN of a compound with moments on an open d shell can be several times too narrow."]}, "run_times": {"this_property": ["Our DFT code, r²SCAN finite-difference Γ-point phonons with their ground state (42 atoms, 32 k-points, spin-polarised): 3.7 h on 16 vCPUs (AMD EPYC).", "Our DFT code, r²SCAN single point with Berry-phase polarisation, 64 runs (42 atoms, 48 k-points, spin-polarised): 47 s to 2.6 min each on 16 vCPUs, summing to 92 min.", "Our DFT code, HSE06 single point (42 atoms, 12 k-points, spin-polarised): 16 min on 16 vCPUs (AMD EPYC).", "Our DFT code, HSE06 DFPT permittivity and Born charges with their ground state (42 atoms, 12 k-points, spin-polarised): 40 min on 32 vCPUs (AMD EPYC).", "Our DFT code, PBEsol+U single point, 3 runs (42 atoms, spin-polarised): from 21 s (18 k-points) to 81 s (80 k-points) on 16 vCPUs (AMD EPYC), summing to 2.1 min.", "Our DFT code, PBEsol+U search for the lowest filling of the orbitals (42 atoms, 8 k-points, spin-polarised, light settings): 28 s on 4 vCPUs (AMD EPYC).", "Our DFT code, PBEsol+U relaxation (42 atoms, 18 k-points, spin-polarised, 11 steps): 3.7 min on 16 vCPUs (AMD EPYC).", "Our DFT code, PBEsol+U single point with band energies, 2 runs (42 atoms, 80 k-points, spin-polarised): 93 s (bands at 45 k-points) and 2.1 min (bands at 87 k-points) on 16 vCPUs (AMD EPYC).", "Our DFT code, PBEsol+U DFPT Γ-point phonons, permittivity and Born charges with their ground state (42 atoms, 32 k-points, 32-point k-mesh for the field's response in a reduced basis, spin-polarised): 2.5 h on 32 vCPUs (AMD EPYC).", "Together these used 191 vCPU-hours."]}}